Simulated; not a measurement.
{"formula": "SrCaPd", "space_group": "Pnma", "property": "optical response and colour of a metal", "method": {"name": "r²SCAN", "program": "dft", "known_error": "In our tests on 21 metals, its reflectance near 633 nm missed the measured one by 4 percentage points in the median, but by 19 to 28 in copper, TiN and AuAl₂, and in an earlier test by 38 in VN."}, "notes": ["The spectrum is that of independent particles, without local fields or spin–orbit coupling. The free electrons' damping isn't calculated, but taken as 0.1 eV. The transitions between bands are smeared by 0.1 eV, and their lifetimes, which would smooth peaks and dips, are left out.", "A reflectance is a flat surface's at normal incidence, and the colour is that of its mirror reflection in daylight. They and ε are means over polarisations. The film is free-standing and has that mean ε, and the sunlight is AM1.5G. The sphere is far smaller than the wavelength, and a value for a range is a mean over photon energy. The dip is the lowest clear local minimum from 390 to 750 nm, and its place is only rough.", "The lowest plasmon is taken as the first energy at which ε₁ rises through zero with an ε₂ under 2, or under 5 if that zero is sharp. The strongest peak of energy loss can lie far higher. Over 8 eV ε₁ often grazes zero, so the plasmon can be many eV wide, and another zero could have counted. Its energy hasn't been tested against measurement."], "values": {"unscreened_plasma_energy_of_free_electrons_eV": 2.42, "least_unscreened_plasma_energy_over_polarisations_eV": 2.31, "polarisation_of_plasmon_and_onset": "none, as they are those of the mean ε", "lowest_plasmon_eV": 9.12, "interband_onset_eV": null, "reflectance_percent": {"450 nm": 36, "550 nm": 49, "633 nm": 60, "650 nm": 61}, "permittivity_at_633_nm": {"ε1": -6.5, "ε2": 8.2}, "dip_in_reflectance": {"wavelength_nm": 450, "reflectance_percent": 36}, "interband_ε2": {"0.5 eV": 51, "0.75 eV": 41, "1 eV": 38, "1.25 eV": 25, "1.5 eV": 16, "2 eV": 7.6, "3 eV": 6.6, "5 eV": 4.1}, "plasmonic_quality_−ε1/ε2_at_633_nm": 0.79, "colour_CIELAB": {"L*": 76, "a*": 3, "b*": 14, "C*": 14}, "sunlight_absorbed_by_an_opaque_piece_percent": 42, "daylight_through_a_10_nm_film_percent": 50, "width_of_hyperbolic_range_eV": 0.0, "absorption_of_a_small_sphere_in_water_um2_per_um3": {"400 to 700 nm": 36, "700 to 1350 nm": 6.7}, "mean_interband_ε2_from_800_to_2500_nm": 33}, "structure": {"cell": {"a": 7.782, "b": 4.855, "c": 9.678}, "sites": [["Sr", "4c", 0.1464, 0.25, 0.0835], ["Ca", "4c", 0.0071, 0.25, 0.6541], ["Pd", "4c", 0.2321, 0.25, 0.3997]], "relaxed_in": "r²SCAN", "starting_structure": "a guess, made by putting other elements into another crystal's structure, and relaxing or resizing it with learned potentials"}, "ground_state": {"method": "r²SCAN", "program": "dft", "energy_above_hull_meV_per_atom": 83, "magnetic_order": "none"}, "notes_on_the_results": {"notes": ["The free electrons' plasma energy is 2.42 eV (2.3 along a, 2.5 along b and 2.5 along c). The mean ε₁ first rises through zero at 0.42 eV, but with an ε₂ of 61 that is too damped to count as a plasmon. The lowest zero that is sharp, or has little loss, is the plasmon at 9.12 eV.", "Up to 8 eV, the mean ε₂ of the transitions between bands has a local peak of 4.2 at 4.9 eV. It is already over 1 at 0.3 eV, the lowest energy that is looked at, so no onset is given. A clear window, in which it stays under 1 just above the plasmon, is looked for only where the plasmon lies under 5 eV.", "At 633 nm, by axis, ε is −6.0 + 9.5i along a, −8.7 + 8.3i along b and −4.8 + 7.0i along c. Depending on the polarisation, it reflects 58% along a, 67% along b and 55% along c, a contrast of 12 points.", "Between 0.5 and 5 eV, a small sphere of it in water absorbs with its most prominent peak at 4.28 eV, where its cross-section for each volume is 88 μm² per μm³ and ε is −2.0 + 3.4i for the polarisation that absorbs most. The sphere's plasmon needs ε₁ near −3.5 and a small ε₂.", "From 4.29 eV to 4.91 eV, ε₁ is negative for one polarisation and positive for another, and that is the widest of several such stretches. But to count as hyperbolic it has to be larger in size than ε₂ in both, and no such range is 0.05 eV wide. Within that stretch it comes nearest at 4.55 eV, where ε is −0.61 + 2.8i along a, 0.73 + 3.6i along b and −0.06 + 3.4i along c.", "The remaining notes are on the crystal's structure and ground state.", "Another structure of this formula, one from Alexandria in space group P2_1/c, lies 58 meV per atom below the crystal."]}, "run_times": {"this_property": ["r²SCAN single point with independent-particle optics (12 atoms, 168 k-points, 84-point k-mesh for the optics, 237 bands, k·p interpolation between the k-points): 2.9 min on 4 vCPUs (AMD EPYC)."]}}